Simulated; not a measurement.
{"formula": "Tl2AcMnO6", "space_group": "P1", "property": "effective masses", "method": {"name": "r²SCAN without spin–orbit coupling or phonons, as the bare bands' conductivity masses, averaged over each edge's carriers at 300 K", "program": "The DFT code and BoltzTraP2 26.3.1"}, "notes": ["A carrier's mass is the harmonic mean over directions.", "The distance to the next band is the least at one k-point, among the states within 0.1 eV of the edge.", "The moments are held in their order, which a real crystal may have lost at 300 K. Another order, even of nearly the same energy, can halve or double a heavy mass.", "Values are capped at 50 mₑ. A heavier mass is only rough, and the interpolation's noise can make it far too light.", "The remaining notes are on the crystal's structure and ground state.", "r²SCAN can choose the wrong magnetic order, or give one to a crystal that really has none."], "caution": "Some of these results are doubtful; see the notes after them.", "values": {"electron_mass_mₑ": 0.47, "electron_masses_by_direction_mₑ": {"at 11° from c": 0.42, "at 13° from [1−1−1]": 0.45, "at 20° from the normal to the ac plane": 0.56}, "electron_density_of_states_mass_mₑ": 0.47, "effective_density_of_conduction_states_at_300_K_per_cm3": 8e+18, "distance_to_the_next_conduction_band_of_its_spin_eV": 1.22, "hole_mass_mₑ": 7.8, "hole_masses_by_direction_mₑ": {"at 13° from [110]": 3.5, "at 12° from c": 11, "at 15° from [1−10]": "over 50"}, "hole_density_of_states_mass_mₑ": 7.2, "effective_density_of_valence_states_at_300_K_per_cm3": 4.9e+20, "distance_to_the_next_valence_band_of_its_spin_eV": 0.71}, "structure": {"cell": {"a": 5.644, "b": 5.708, "c": 5.809, "alpha": 116.95, "beta": 90.18, "gamma": 113.1}, "sites": [["Tl", "1a", 0, 0, 0], ["Tl", "1a", 0.4653, 0.0097, 0.5452], ["Mn", "1a", 0.3157, 0.6038, 0.9013], ["Ac", "1a", 0.7587, 0.5253, 0.3203], ["O", "1a", 0.1307, 0.7768, 0.1577], ["O", "1a", 0.185, 0.7259, 0.6821], ["O", "1a", 0.3368, 0.4184, 0.0975], ["O", "1a", 0.5194, 0.4525, 0.6714], ["O", "1a", 0.6596, 0.0025, 0.1798], ["O", "1a", 0.8373, 0.03, 0.6759]], "relaxed_in": "r²SCAN", "starting_structure": "a calculated one from the Alexandria database"}, "ground_state": {"method": "r²SCAN", "program": "dft", "energy_above_hull_meV_per_atom": 195, "magnetic_order": "antiferromagnetic"}, "notes_on_the_results": {"notes": ["Holes: 3.53 mₑ at 13° from [110], 10.6 at 12° from c and 100 at 15° from [1−10], with a harmonic mean of 7.75. Their density-of-states mass, with all bands and valleys, is 7.22 mₑ. At the edge's own wavevector, the next band of its spin lies 0.90 eV lower. Among the states within 0.1 eV of the edge, that vertical distance falls to about 0.71 eV.", "The gap of these bands, 0.33 eV, is well under HSE06's, 1.59, but HSE06 can overstate the gaps of such compounds, so either may be the nearer.", "The real crystal may be a metal, without these band edges.", "The magnetic cell is twice as large as the crystal's primitive cell. That folds the bands, so the next band can be the same one, brought from another wavevector.", "The remaining notes are on the crystal's structure and ground state.", "Without a U, the gap in r²SCAN of a compound with moments on an open d shell can be several times too narrow."], "on_the_method": {"known_error": "We have no test on magnets or on bands as narrow as its holes', whose masses depend strongly on the functional, and whose real carriers often hop as small polarons."}}, "run_times": {"this_property": ["r²SCAN single point with band energies, 5 runs (20 atoms, 140 k-points, spin-polarised): from 1.9 min (bands at 99 k-points) to 5.7 min (bands at 320 k-points) on 16 vCPUs (Intel Xeon), summing to 19 min.", "BoltzTraP2, band interpolation and Boltzmann transport (20 atoms, 4 bands, 593 irreducible k-points): 6 s on 4 vCPUs (Intel Xeon).", "Together these used 5.2 vCPU-hours."]}}